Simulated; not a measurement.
{"formula": "Y6Si2AsS3", "space_group": "C2/m", "property": "orbital make-up of the electronic states", "method": {"name": "r²SCAN, with Löwdin's projections of the states", "program": "our DFT code", "known_error": "In our tests on 61 crystals, our DFT code and VASP agreed within 0.05 eV on a centre and 1 point on a share nine times in ten, but another choice of orbitals often changes a share by 10 to 60% of itself, and typically moves a centre by 0.1 eV, or by 0.3 for an early metal's d and 0.7 for a metal's p."}, "notes": ["Our DFT code projects the states on free atoms' orbitals, made orthogonal by Löwdin's method, and our own script averages over energy, so counts and shares are approximate.", "A shell's centre is the mean energy of the middle 80% of its filled states, over all its element's atoms, and its marks are the means around their 10% and 90% points. Its count includes its share of the bonds, so a formally empty shell has one too.", "Energies are from the Fermi level, and states are counted down to −17 eV. A shell may have gaps between its marks, so its centre is a mean and needn't be a level. Weight in a distant band can pull a mark far out, and the centre too.", "Densities of states are of both spins, and are converged to about 5%, except beside narrow peaks and in dips. Those at the Fermi level are averaged over about 0.1 eV, so beside a steep edge they take in its tail.", "The rest of the states lies in shells that aren't named, such as most elements' outer s, or in no orbital, as between the atoms. Most metals' empty p shells aren't projected on, so their neighbours' counts and shares take in part of that weight.", "The d shell of Y is wide enough to take in part of the neighbours' states, so its weight in the filled states and at the Fermi level can be too high."], "values": {"filled_shells": {"Y 4d": {"electrons_per_atom": 2.0, "centre_eV": null, "lower_mark_eV": null, "upper_mark_eV": -0.8}, "Si 3p": {"electrons_per_atom": 3.2, "centre_eV": -1.67, "lower_mark_eV": -3.0, "upper_mark_eV": -0.9}, "As 4s": {"electrons_per_atom": 1.5, "centre_eV": -11.11, "lower_mark_eV": -11.3, "upper_mark_eV": -10.6}, "As 4p": {"electrons_per_atom": 3.9, "centre_eV": -2.95, "lower_mark_eV": -4.1, "upper_mark_eV": -1.9}, "S 3p": {"electrons_per_atom": 4.7, "centre_eV": -4.77, "lower_mark_eV": -5.6, "upper_mark_eV": -3.7}}, "states_at_the_fermi_level_per_eV_per_atom": 0.18, "mean_states_per_eV_per_atom_in_ranges_from_the_fermi_level": {"−1.5 to 0 eV": 0.35, "−0.3 to 0 eV": 0.16, "0 to 0.3 eV": 0.23, "0 to 1.5 eV": 0.35}, "shares_at_the_fermi_level_percent": {"Y 4d": 75, "Si 3p": 12, "S 3p": 6, "As 4p": 3, "the rest": 5}, "states_at_the_fermi_level_per_eV_per_atom_of_its_element": {"Y 4d": 0.26, "Si 3p": 0.12, "As 4s": 0.001, "As 4p": 0.055, "S 3p": 0.04}}, "structure": {"cell": {"a": 17.61, "b": 4.037, "c": 8.076, "beta": 103.03}, "sites": [["Y", "4i", 0.167, 0, 0.0885], ["Y", "4i", 0.1678, 0, 0.5814], ["Y", "4i", 0.497, 0, 0.7491], ["Si", "4i", 0.3335, 0, 0.6669], ["As", "2a", 0, 0, 0], ["S", "2c", 0, 0, 0.5], ["S", "4i", 0.3349, 0, 0.1656]], "relaxed_in": "r²SCAN", "starting_structure": "a calculated one from the Alexandria database"}, "ground_state": {"method": "r²SCAN", "program": "our DFT code", "energy_above_hull_meV_per_atom": 24, "magnetic_order": "none"}, "notes_on_the_results": {"notes": ["Part of Y 4d lies far down, among the s bands, which pull its lower mark down to −8.8 eV, and can pull its centre too, which comes out at −3.18 eV, so neither is given as a value.", "Within 1.5 eV of the Fermi level the density of states, per eV and atom and averaged over about 0.1 eV, is highest (0.76) at the lower end of that range. Within 1.5 eV of the Fermi level it is lowest (0.13) at −0.45 eV."]}, "run_times": {"this_property": ["Our DFT code, r²SCAN single point with density of states (12 atoms, 405 k-points, 2,601-point k-mesh for the density of states): 77 s on 16 vCPUs (AMD EPYC)."]}}